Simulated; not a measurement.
{"formula": "Ba2ZnBiSb", "space_group": "P2_1/m", "property": "effective masses", "method": {"name": "r²SCAN+rVV10 without spin–orbit coupling or phonons, as the bare bands' conductivity masses, averaged over each edge's carriers at 300 K", "program": "The DFT code and BoltzTraP2 26.3.1", "known_error": "Our tests don't cover masses that fail their checks, or that are from a gap under 0.1 eV."}, "notes": ["The remaining notes are on the crystal's structure and ground state.", "Without spin–orbit coupling, the gap in r²SCAN+rVV10 of a compound of Pb, Bi or Po can be far wider than the real one, as it is in PbTe and Bi₂Te₃."], "caution": "Some of these results are doubtful; see the notes after them.", "structure": {"cell": {"a": 7.284, "b": 5.01, "c": 10.053, "beta": 93.26}, "sites": [["Ba", "2e", 0.179, 0.25, 0.3644], ["Ba", "2e", 0.2552, 0.25, 0.9011], ["Zn", "2e", 0.5235, 0.25, 0.6392], ["Bi", "2e", 0.6884, 0.25, 0.3856], ["Sb", "2e", 0.7527, 0.25, 0.8615]], "relaxed_in": "r²SCAN+rVV10", "starting_structure": "a calculated one from the Alexandria database"}, "values": {"electron_mass_mₑ": null, "hole_mass_mₑ": null}, "ground_state": {"method": "r²SCAN+rVV10", "program": "dft", "energy_above_hull_meV_per_atom": 39, "magnetic_order": "none"}, "notes_on_the_results": {"notes": ["Carrier masses, by BoltzTraP2 on the DFT code's bands in r²SCAN+rVV10 without spin–orbit coupling, whose gap is 0.09 eV. They are averaged over the carriers in all of a band edge's valleys at 300 K, with one relaxation time. Below, k is in the reciprocal axes of the conventional cell. The figures in these notes are only a guide, and aren't given as values.", "Electrons, whose edge lies at a point near k = (0.48, 0, 0.09): 0.36 mₑ along b, 0.75 at 6° from the normal to the ab plane and 3.80 at 6° from a, with a harmonic mean of 0.69. Their density-of-states mass, with all bands and valleys, is 1.35 mₑ. At the edge's own wavevector, the next band lies 0.63 eV higher. Among the states within 0.1 eV of the edge, that vertical distance falls to about 0.50 eV.", "Holes, whose edge lies at Γ: 0.11 mₑ along b, 0.43 normal to the ab plane and 1.77 along a, with a harmonic mean of 0.24. Their density-of-states mass, with all bands and valleys, is 0.43 mₑ. At the edge's own wavevector, the next band lies 0.12 eV lower. Among the states within 0.1 eV of the edge, that vertical distance falls to about 0.02 eV.", "With a gap under 0.1 eV the masses are unsure, since a slight error in the levels could close it, or change a light mass greatly.", "The remaining notes are on the crystal's structure and ground state.", "The crystal's relaxation moved far from the starting structure.", "Spin–orbit coupling takes the ground state's density of states at the Fermi level from 0.00 to 0.05 per eV per atom."]}, "run_times": {"this_property": ["r²SCAN+rVV10 single point with band energies, 6 runs (10 atoms, 60 k-points): from 12 s (bands at 44 k-points) to 31 s (bands at 151 k-points) on 16 vCPUs (Intel Xeon), summing to 2.2 min.", "r²SCAN+rVV10 single point with band energies (10 atoms, 60 k-points, bands at 1 k-point): 24 s on 4 vCPUs (Intel Xeon).", "BoltzTraP2, band interpolation and Boltzmann transport (10 atoms, 4 bands, 668 irreducible k-points): 22 s on 4 vCPUs (AMD EPYC).", "Together these used 39 vCPU-minutes."]}}